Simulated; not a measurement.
{"formula": "C9H8O", "space_group": "P2_1/c", "property": "relaxed structure and formation energy", "method": {"name": "r²SCAN+rVV10", "program": "dft", "known_error": "On molecular and organic crystals with hydrogen in our tests, none with a Hubbard U, it put 14 formation energies 0.1 eV per atom below their measured enthalpies, and made volumes 5% too small, on average. Its competing phases and elements may have used any of our builds. Put on one zero, their energies agreed within 0.13 meV per atom in nine of ten, but about one magnetic run in fifty ended in another state."}, "notes": ["The hull is built from a list of measured and predicted phases of these elements, in the same method. Most of those were relaxed by a learned potential and then loosely by DFT, which in a few left the potential's cell as it was.", "The formation energy leaves out zero-point energy, which matters with so much hydrogen.", "The cohesive energy is relative to free atoms, and not to free molecules.", "An organic compound can lie far above the hull and still keep, since its bonds change only over high barriers.", "The groups are judged by their atoms' distances, and leave out bonds to metals.", "A label such as C1 counts that element's sites, in the structure's order.", "The formation energy is relative to graphite, H₂ molecules and O₂ molecules.", "Our list of phases has no other structure of this formula, so none was compared.", "In a crystal of molecules, the gap in r²SCAN+rVV10 was typically 35 to 45% narrower than by G₀W₀ in our tests."], "values": {"formation_energy_eV_per_atom": -0.076, "energy_above_hull_meV_per_atom": 209, "cohesive_energy_eV_per_atom": 5.13, "band_gap_eV": 2.67, "gap_is_direct": false, "least_direct_gap_eV": 2.76, "density_g_per_cm3": 1.32, "volume_Å3_per_atom": 9.22, "magnetic_order": "none", "covalent_groups_of_non_metals_per_formula_unit": {"C9H8O": 1}, "dimensions_of_bonding": 0, "is_polar": false, "nearest_neighbours_Å": {"C–H": 1.08, "C–O": 1.22, "C–C": 1.35}, "neighbours": {"C1": "3 C (2 at 1.40 and 1 at 1.45 Å)", "C2, C3, C4, C5, C6, C7 and C8": "1 H at 1.08 to 1.09 Å and 2 C at 1.35 to 1.45 Å (C–C–C 120 to 127°)", "C9": "1 H at 1.11 Å, 1 O at 1.22 Å and 1 C at 1.44 Å (O–C–C 125°)", "H1, H2, H3, H4, H5, H6, H7 and H8": "1 C at 1.08 to 1.11 Å", "O": "1 C at 1.22 Å"}, "lowest_mixture_of_other_formulas": [{"formula": "CH4", "space_group": "I-43m", "share_of_atoms": 0.417, "formation_energy_eV_per_atom": -0.258, "structure_is_from": "the Materials Project"}, {"formula": "C", "share_of_atoms": 0.417}, {"formula": "H2O", "space_group": "R-3", "share_of_atoms": 0.167, "formation_energy_eV_per_atom": -1.067, "structure_is_from": "the Materials Project"}], "energy_above_that_mixture_meV_per_atom": 209}, "structure": {"cell": {"a": 5.85, "b": 12.489, "c": 9.103, "beta": 93.34}, "sites": [["C", "4e", 0.0432, 0.1268, 0.4379], ["C", "4e", 0.076, 0.6055, 0.3629], ["C", "4e", 0.0967, 0.1374, 0.5946], ["C", "4e", 0.1422, 0.076, 0.1926], ["C", "4e", 0.1749, 0.657, 0.1198], ["C", "4e", 0.2009, 0.0864, 0.3415], ["C", "4e", 0.2339, 0.6465, 0.2689], ["C", "4e", 0.3032, 0.1261, 0.6671], ["C", "4e", 0.3231, 0.1388, 0.825], ["H", "4e", 0.047, 0.6572, 0.8396], ["H", "4e", 0.1255, 0.5975, 0.4788], ["H", "4e", 0.1594, 0.1555, 0.8763], ["H", "4e", 0.2669, 0.0446, 0.1202], ["H", "4e", 0.2958, 0.6915, 0.0472], ["H", "4e", 0.3702, 0.0624, 0.3837], ["H", "4e", 0.4022, 0.6701, 0.3136], ["H", "4e", 0.4588, 0.1086, 0.6122], ["O", "4e", 0.4977, 0.6328, 0.5991]], "relaxed_in": "r²SCAN+rVV10", "before_relaxation": {"source": "a measured one from the Crystallography Open Database", "space_group": "P2_1/c", "cell": {"a": 5.963, "b": 12.998, "c": 9.252, "beta": 94.28}, "sites": [["C", "4e", 0.0502, 0.126, 0.4406], ["C", "4e", 0.0676, 0.6031, 0.3556], ["C", "4e", 0.1063, 0.1385, 0.5965], ["C", "4e", 0.144, 0.0742, 0.2011], ["C", "4e", 0.1614, 0.6552, 0.1189], ["C", "4e", 0.2031, 0.0853, 0.3482], ["C", "4e", 0.221, 0.6438, 0.2658], ["C", "4e", 0.3056, 0.1276, 0.6689], ["C", "4e", 0.3306, 0.1419, 0.8253], ["H", "4e", 0.0154, 0.657, 0.8464], ["H", "4e", 0.106, 0.5956, 0.4577], ["H", "4e", 0.1967, 0.1576, 0.8726], ["H", "4e", 0.2504, 0.0463, 0.1387], ["H", "4e", 0.2666, 0.6842, 0.0566], ["H", "4e", 0.3501, 0.0649, 0.3872], ["H", "4e", 0.369, 0.663, 0.3045], ["H", "4e", 0.4346, 0.1101, 0.6177], ["O", "4e", 0.4952, 0.635, 0.5999]]}}, "measured": ["Measured at 173 K: a = 5.963 Å, b = 12.998 Å, c = 9.252 Å and β = 94.28° (Kirchner et al., Acta Crystallographica C, 2011; COD 2018251). The relaxed volume is 7.2% smaller. In the measured cell, the relaxed fractional coordinates put every atom but H within 0.09 Å of its measured place, and every H within 0.23 Å. A measured place of H is often rough, above all where it was found with X-rays, which hardly see H and put it too near the atom that it is bonded to."], "notes_on_the_results": {"notes": ["DFT reaches this structure both by itself and after a learned potential has taken the relaxation's first steps. No distortion of lower symmetry was looked for, except any that an order of spins or orbitals brings, so the crystal may be unstable against one.", "Its volume ends 7% smaller than in the measured structure from which it began. The calculation leaves out thermal and zero-point expansion.", "The strongest bonds, judged by their lengths, form separate C₉H₈O groups, and the shortest contact between those is H–H at 2.30 Å. Between atoms other than H it is C–O at 3.20 Å.", "No moments survive from a start with parallel spins.", "The band gap is indirect, from Γ to the zone-boundary point k = (0.5, 0, 0). The least direct gap lies at Γ. Here k is in the reciprocal axes of the conventional cell."]}, "run_times": {"relaxation_and_ground_state": ["The learned potential PET-MAD, first guess at the structure, which DFT may not use (72 atoms): 46 s on 4 vCPUs (AMD EPYC).", "r²SCAN+rVV10 single point, 2 runs (72 atoms, 12 k-points, spin-polarised): 7 to 8 s each on 16 vCPUs (AMD EPYC).", "r²SCAN+rVV10 relaxation, 5 runs (72 atoms): from 15 s (20 k-points, 2 steps) to 32 s (12 k-points, 7 steps) on 16 vCPUs, summing to 2.0 min.", "r²SCAN+rVV10 single point with band energies, 2 runs (72 atoms, 20 k-points): 12 s (bands at 38 k-points) and 40 s (bands at 64 k-points) on 16 vCPUs (AMD EPYC).", "Together these used 54 vCPU-minutes."]}}